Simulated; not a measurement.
{"formula": "AuSb2S2", "space_group": "P2_1/m", "property": "Seebeck coefficient against doping and temperature", "of": {"carriers": "electrons"}, "method": {"name": "Boltzmann equation at a constant relaxation time, on HSE06's bands with spin–orbit coupling, as our own script fitted them to its levels and r²SCAN's", "program": "The DFT code and BoltzTraP2 26.3.1", "known_error": "In our tests on five undoped semimetals at 300 K, it had the wrong sign in two, and missed the measured coefficients by 8 to 79 μV/K, while it gave another, Fe₂VAl, a false gap of about 1 eV. In later tests with the DFT code on ScAs and WSi₂, whose bands overlap by over 1 eV, it had the right signs, and missed their small coefficients by up to 7 μV/K. Our only test on a doped crystal whose bands overlap by over 0.1 eV in r²SCAN was Cu₃SbSe₄, which is really a semiconductor, and there it missed measured coefficients by up to 370 μV/K. Our checks add no k-points between the lines that a note describes, so a value can occasionally be off by several times what they show, above all where many bands cross near an edge, as in a supercell."}, "notes": ["Each mass is that of one parabolic band with as many electrons and the same conductivity or Seebeck coefficient. Those are of the electrons alone, and count the undoped crystal's own among them. The Seebeck mass is null where no such band was found.", "While one sign of carrier conducts, the coefficient depends on how the relaxation time changes with energy, and not on its length. The second set of values has scattering in proportion to the density of states, which in doped crystals missed measurements by more, nearly always falling short, and sometimes had the wrong sign. Among undoped semimetals it had the measured sign in CoSi, NbP, NbAs, TaAs and ScAs, but on r²SCAN's bands not in Fe₂VAl.", "Doping only moves the Fermi level in the static crystal's bands, which is crude at 10²¹ per cm³. Phonon drag and polarons are left out, and whether the crystal can be so doped or so heated isn't calculated."], "caution": "Some of these results are doubtful; see the notes after them.", "values": {"net_doping_per_cm3": [1e+18, 1e+19, 1e+20, 1e+21], "seebeck_coefficient_microvolt_per_K": {"300 K": [2, 2, 2, 1], "600 K": [4, 4, 4, 2], "900 K": [5, 5, 5, 3]}, "seebeck_coefficient_with_scattering_by_density_of_states_microvolt_per_K": {"300 K": [10, 10, 11, -8], "600 K": [10, 10, 10, -5], "900 K": [7, 7, 7, 3]}, "seebeck_coefficient_by_axis_microvolt_per_K": {"best conducting": {"300 K": [-1, -1, -1, -1], "600 K": [-2, -2, -2, -1], "900 K": [-2, -2, -2, 0]}, "second": {"300 K": [18, 18, 20, 17], "600 K": [31, 32, 34, 27], "900 K": [41, 41, 43, 35]}, "third": {"300 K": [-2, -3, -4, 10], "600 K": [-1, -1, -2, 1], "900 K": [0, 0, -1, -28]}}, "conductivity_over_relaxation_time_1e18_per_ohm_m_s": {"300 K": [130, 130, 130, 130], "600 K": [130, 130, 130, 130], "900 K": [130, 130, 130, 130]}, "conductivity_over_relaxation_time_by_axis_1e18_per_ohm_m_s": {"best conducting": {"300 K": [330, 330, 330, 340], "600 K": [330, 330, 330, 340], "900 K": [330, 330, 330, 330]}, "second": {"300 K": [67, 67, 64, 38], "600 K": [66, 66, 63, 41], "900 K": [66, 65, 63, 45]}, "third": {"300 K": [7.2, 7.2, 7.3, 7.5], "600 K": [7.4, 7.4, 7.5, 7.5], "900 K": [7.7, 7.7, 7.7, 8.0]}}, "undoped_seebeck_coefficient_microvolt_per_K": {"300 K": 2, "600 K": 4, "900 K": 5}, "undoped_seebeck_coefficient_with_scattering_by_density_of_states_microvolt_per_K": {"300 K": 10, "600 K": 10, "900 K": 7}, "undoped_seebeck_coefficient_by_axis_microvolt_per_K": {"best conducting": {"300 K": -1, "600 K": -2, "900 K": -2}, "second": {"300 K": 18, "600 K": 31, "900 K": 41}, "third": {"300 K": -2, "600 K": -1, "900 K": 1}}, "undoped_conductivity_over_relaxation_time_1e18_per_ohm_m_s": {"300 K": 130, "600 K": 130, "900 K": 130}, "undoped_conductivity_over_relaxation_time_by_axis_1e18_per_ohm_m_s": {"best conducting": {"300 K": 330, "600 K": 330, "900 K": 330}, "second": {"300 K": 67, "600 K": 66, "900 K": 66}, "third": {"300 K": 7.2, "600 K": 7.4, "900 K": 7.7}}, "undoped_carriers_of_each_sign_per_cm3": {"300 K": 3.5e+21, "600 K": 3.4e+21, "900 K": 3.4e+21}, "fermi_level_above_the_conduction_band_bottom_eV": {"300 K": [1.54, 1.54, 1.56, 1.71], "600 K": [1.54, 1.54, 1.55, 1.72], "900 K": [1.53, 1.54, 1.55, 1.72]}, "conductivity_mass_in_electron_masses": {"300 K": [1.3, 1.3, 1.3, 1.5], "600 K": [1.3, 1.3, 1.3, 1.5], "900 K": [1.3, 1.3, 1.3, 1.5]}, "seebeck_mass_in_electron_masses": {"300 K": [null, null, null, null], "600 K": [null, null, null, null], "900 K": [null, null, null, null]}, "overlap_of_these_bands_eV": 2.65}, "structure": {"cell": {"a": 5.853, "b": 3.929, "c": 11.334, "beta": 88.09}, "sites": [["Au", "2e", 0.0506, 0.25, 0.0742], ["Sb", "2e", 0.6516, 0.25, 0.3732], ["Sb", "2e", 0.892, 0.25, 0.7755], ["S", "2e", 0.2615, 0.25, 0.4603], ["S", "2e", 0.472, 0.25, 0.7822]], "relaxed_in": "r²SCAN+rVV10", "starting_structure": "a calculated one from the Alexandria database"}, "ground_state": {"method": "r²SCAN+rVV10", "program": "dft", "energy_above_hull_meV_per_atom": 112, "magnetic_order": "none"}, "notes_on_the_results": {"notes": ["The bands are r²SCAN's, corrected by a fit to HSE06's own levels at 38 k-points. Near the edges the fit misses a point that is left out of it by about 7 meV, on average.", "The bands have an overlap of 2.65 eV, against an overlap of 2.30 eV in r²SCAN with spin–orbit coupling. A narrow gap or an overlap can change much with the method, and these results with it. HSE06 was made self-consistent on a thin k-mesh, which can widen a narrow gap by about 0.05 eV.", "Within 0.3 eV of their bottom, the conduction bands have minima at a point near k = (0.38, 0.5, 0) (2 valleys) and at the zone-boundary point k = (0, 0.5, 0.5) (one valley, 0.27 eV higher). Here k is in the reciprocal axes of the conventional cell. Valleys with a barrier of under 15 meV between them count as one. Where two bands cross, the interpolation can make the crossing look like a valley.", "The sums count the calculated bands' states within 1.2 eV of the band edges, with BoltzTraP2's limit on the Fermi function's argument (fd._FD_XMAX) set to 60. For the second set, our script finds the mean squared velocity at each energy in bins of 0.005 meV, on up to eight randomly shifted k-meshes.", "BoltzTraP2 interpolated the bands from 3,685 k-points that symmetry leaves distinct, and misses further points in and around the overlap by about 5 meV. The crystal's lattice planes lie up to 11.3 Å apart, so each k-point near a band edge was put on a line of 16 across the zone, at right angles to those planes. As a check, the sums were repeated with lines of half as many, and with a Fourier series that is smoother from one line to the next, and on a coarser mesh of the interpolated bands, each time with other random shifts. That changes the given tables of Seebeck coefficients and conductivities by 3% or less, with a coefficient's size taken as at least 86 μV/K and at most 500.", "If the real crystal has a gap, even HSE06 may leave it too narrow or closed, since the structure was relaxed without one, which can move the bonds that set it.", "The undoped crystal's own electrons and holes change the coefficient by 10 μV/K or more up to 10²⁰ per cm³ at 300 K, up to 10²¹ at 600 K and up to 10²¹ at 900 K, and the second set's often at heavier doping and lower temperature too. Those values, of which some even have their sign reversed, hang on the overlap, and on giving electrons and holes the same relaxation time.", "The undoped values hang on the overlap, and the coefficient above all on the assumption that electrons and holes have the same relaxation time.", "The values without an axis are for grains of all orientations side by side. In so low a symmetry the axes are the conductivity's principal ones, which are found anew at each doping and temperature. It can conduct under 5% as well along the third as it does at best, so the coefficient there is of little use, and a few carriers of the other sign can set it.", "No doping that was calculated gives the coefficient the carriers' own sign, so they have no power factor."]}, "run_times": {"this_property": ["r²SCAN single point (10 atoms, 32 k-points): 10 s on 4 vCPUs (AMD EPYC).", "r²SCAN single point (10 atoms, 324 k-points): 11 s on 16 vCPUs (AMD EPYC).", "r²SCAN single point with band energies (10 atoms, 180 k-points, bands at 222 k-points): 18 s on 16 vCPUs (AMD EPYC).", "r²SCAN+SOC single point with band energies, 14 runs (10 atoms, 210 k-points): from 24 s (bands at 8 k-points) to 94 s (bands at 50 k-points) on 16 vCPUs (Intel Xeon), summing to 14 min.", "Gaussian-process model of a hybrid's correction to the bands, 3 runs: 1 s each on 4 vCPUs (AMD EPYC), summing to 3 s.", "HSE06+SOC single point with band energies, 2 runs (10 atoms, 18 k-points, light settings): 2.1 min (bands at 12 k-points) and 3.0 min (bands at 18 k-points) on 16 vCPUs (Intel Xeon).", "r²SCAN+SOC single point with band energies, 25 runs (10 atoms, 210 k-points): from 40 s to 9.4 min (both of those: bands at 114 k-points) on 16 vCPUs (Intel Xeon), summing to 49 min.", "BoltzTraP2, band interpolation and Boltzmann transport, 4 runs (10 atoms, 15 bands): from 1.8 min to 3.9 min (both of those: 3,685 irreducible k-points) on 16 vCPUs, summing to 12 min.", "BoltzTraP2, band interpolation and search for valleys (10 atoms, 15 bands, 838 irreducible k-points): 24 s on 4 vCPUs (Intel Xeon).", "Together these used 21 vCPU-hours."]}}